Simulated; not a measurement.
{"formula": "SrCuCrS3", "space_group": "P2_1/m", "property": "relaxed structure and formation energy", "method": {"name": "r²SCAN", "program": "dft", "known_error": "On compounds other than oxides and halides in our tests, it missed measured formation enthalpies by 0.06 eV per atom and volumes by 1.6% on average. Its competing phases and elements may have used any of our builds. Put on one zero, their energies agreed within 0.13 meV per atom in nine of ten, but about one magnetic run in fifty ended in another state."}, "notes": ["A learned potential took the relaxation's first steps, and DFT finished it. No distortion of lower symmetry was looked for, except any that an order of spins or orbitals brings, so the crystal may be unstable against one.", "The hull is built from a list of measured and predicted phases of these elements, in the same method. Most of those were relaxed by a learned potential and then loosely by DFT, which in a few left the potential's cell as it was.", "In our tests the cohesive energies of 22 transition metals missed by 0.4 eV per atom on average, and a compound carries its elements' errors in proportion.", "A label such as S1 counts that element's sites, in the structure's order.", "Our list of phases has no other structure of this formula, so none was compared.", "Its gap is called direct or indirect in the zone of the magnetic cell, which is twice as large as the crystal's primitive cell and folds its bands.", "r²SCAN can choose the wrong magnetic order, or give one to a crystal that really has none."], "caution": "Some of these results are doubtful; see the notes after them.", "structure": {"cell": {"a": 7.565, "b": 3.744, "c": 8.47, "beta": 106.69}, "sites": [["Sr", "2e", 0.2105, 0.25, 0.2556], ["Cu", "2e", 0.0836, 0.25, 0.5918], ["Cr", "2e", 0.6707, 0.25, 0.1521], ["S", "2e", 0.1198, 0.25, 0.8688], ["S", "2e", 0.5433, 0.25, 0.8571], ["S", "2e", 0.7544, 0.25, 0.4562]], "relaxed_in": "r²SCAN", "before_relaxation": {"source": "a calculated one from the Open Quantum Materials Database", "space_group": "P2_1/m", "cell": {"a": 7.525, "b": 3.752, "c": 8.478, "beta": 106.71}, "sites": [["Sr", "2e", 0.2096, 0.25, 0.2552], ["Cu", "2e", 0.087, 0.25, 0.594], ["Cr", "2e", 0.6702, 0.25, 0.1524], ["S", "2e", 0.1217, 0.25, 0.8711], ["S", "2e", 0.5428, 0.25, 0.8591], ["S", "2e", 0.7515, 0.25, 0.4565]]}}, "values": {"formation_energy_eV_per_atom": -1.31, "energy_above_hull_meV_per_atom": 31, "cohesive_energy_eV_per_atom": 4.32, "band_gap_eV": 0.72, "gap_is_direct": true, "least_direct_gap_eV": 0.72, "density_g_per_cm3": 4.33, "volume_Å3_per_atom": 19.15, "magnetic_order": "antiferromagnetic", "kind_of_order_is_decided_in_this_method": true, "net_moment_μB_per_formula_unit": 0.0, "dimensions_of_bonding": 3, "is_polar": false, "nearest_neighbours_Å": {"Cu–S": 2.28, "Cr–S": 2.41, "Sr–S": 2.98}, "neighbours": {"Sr": "7 S at 2.98 to 3.15 Å", "Cu": "4 S (1 at 2.28, 2 at 2.34 and 1 at 2.42 Å) and 2 Cu at 2.53 Å [CuS₄ tetrahedron, angles 105 to 116°]", "Cr": "6 S at 2.41 to 2.49 Å [CrS₆ octahedron, angles 82 to 99°]", "S1": "1 Cu at 2.28 Å, 2 Cr at 2.49 Å and 3 Sr (2 at 3.06 and 1 at 3.15 Å)", "S2": "3 Cr (1 at 2.41 and 2 at 2.46 Å) and 2 Sr at 2.98 Å", "S3": "3 Cu (2 at 2.34 and 1 at 2.42 Å), 1 Cr at 2.47 Å and 2 Sr at 3.03 Å"}, "shortest_distances_of_other_pairs_Å": {"Cu–Cr": 3.06, "Sr–Cu": 3.26, "Cr–Cr": 3.6, "Sr–Sr": 3.74, "Sr–Cr": 3.83}, "lowest_mixture_of_other_formulas": [{"formula": "CuCr2S4", "space_group": "Fd-3m", "share_of_atoms": 0.583, "formation_energy_eV_per_atom": -0.89, "structure_is_from": "the Materials Project"}, {"formula": "SrS", "space_group": "Fm-3m", "share_of_atoms": 0.333, "formation_energy_eV_per_atom": -2.464, "structure_is_from": "the Materials Project"}, {"formula": "Cu", "share_of_atoms": 0.083}], "energy_above_that_mixture_meV_per_atom": 31}, "notes_on_the_results": {"notes": ["Through its 7 S, Sr shares faces with 2 Sr, edges with 2 Sr, 3 Cu and 4 Cr, and corners with 3 Cu and 6 Cr. Through its 4 S, Cu shares edges with 3 Sr, 2 Cu and 2 Cr, and corners with 3 Sr, 2 Cu (Cu–S–Cu 107°) and 1 Cr. Through its 6 S, Cr shares edges with 4 Sr, 2 Cu and 4 Cr, and corners with 6 Sr and 1 Cu.", "The formation energy is relative to fcc Sr (ferromagnetic in r²SCAN, unlike the real metal; the moments lower that metal by about 8 meV per Sr atom), fcc Cu, antiferromagnetic bcc Cr and orthorhombic S₈.", "Without a U, the gap in r²SCAN of a compound with moments on an open d shell can be several times too narrow."]}, "run_times": {"relaxation_and_ground_state": ["The learned potential PET-OMat, first guess at the structure, which DFT may not use (12 atoms): 11 s on 4 vCPUs (AMD EPYC).", "r²SCAN single point, 6 runs (12 atoms): from 10 s (48 k-points, light settings) to 18 s (60 k-points, spin-polarised, light settings) on 4 vCPUs (AMD EPYC), summing to 86 s.", "r²SCAN single point, 11 runs (spin-polarised): from 8 s (24 atoms, 24 k-points, light settings) to 17 s (12 atoms, 168 k-points) on 16 vCPUs (AMD EPYC), summing to 2.1 min.", "r²SCAN relaxation (12 atoms, 80 k-points, spin-polarised, 6 steps): 21 s on 16 vCPUs (AMD EPYC).", "r²SCAN single point with band energies, 2 runs (24 atoms, 84 k-points, spin-polarised): 19 s (bands at 5 k-points) and 63 s (bands at 112 k-points) on 16 vCPUs (AMD EPYC).", "Together these used 68 vCPU-minutes."]}}